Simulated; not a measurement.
{"formula": "Pb3TiO6", "space_group": "Cmc2_1", "property": "vacancy", "of": {"defect": "O vacancy", "charge": 0}, "method": {"name": "r²SCAN supercell, relaxed in a fixed cell", "program": "dft", "known_error": "In 25 pure metals the vacancy's energy was 0.3 eV from the measured one on average and up to 1.1 eV off, and O's in twelve oxides 0.8 eV and up to 1.9; no alloy or metallic compound was checked, and of magnetic compounds only two oxides, whose O vacancies were 0.3 and 0.9 eV too high."}, "notes": ["Only the neutral defect was calculated, though in a crystal with a gap a charged one may cost less.", "An element's sites are numbered in the order in which the structure lists them.", "The values leave out spin–orbit coupling.", "The remaining notes are on the crystal's structure and ground state.", "The gap in r²SCAN is typically 20 to 30% too narrow, by our tests."], "values": {"formation_energy_with_its_atom_put_in_its_element_eV": null, "element_as": null, "change_of_net_moment_muB": null}, "structure": {"cell": {"a": 9.422, "b": 12.106, "c": 5.428}, "sites": [["Pb", "4a", 0, 0.092, 0], ["Pb", "8b", 0.1904, 0.3976, 0.0466], ["Ti", "4a", 0, 0.2729, 0.5668], ["O", "4a", 0, 0.234, 0.2396], ["O", "4a", 0, 0.4166, 0.5878], ["O", "8b", 0.1464, 0.0172, 0.2752], ["O", "8b", 0.1466, 0.2148, 0.7567]], "relaxed_in": "r²SCAN", "starting_structure": "a calculated one from the Alexandria database"}, "ground_state": {"method": "r²SCAN", "program": "dft", "energy_above_hull_meV_per_atom": 105, "magnetic_order": "none"}, "notes_on_the_results": {"notes": ["Its energy isn't settled. Of the 45 atoms over 5.0 Å away, it moves 9 by more than the 0.5 Å that is allowed. The largest such move is O's 0.75 Å, so the supercell may be too small for it, or the crystal unstable. The crystal itself has a lower form, into which the defect lets it relax. With the atom put back, the supercell of 80 atoms relaxes to 19 meV per atom under the crystal, or 1.51 eV in all. There O has moved furthest, by 0.78 Å, and to within 0.1 Å the space group is Pca2_1. In a supercell of 80 atoms that repeats every 10.9 Å, the calculation gave 1.07 eV for the vacancy on O3, against O₂ molecules. The vacancy is set against the supercell relaxed without it, which lies 1.51 eV under the undistorted crystal. A lone vacancy's energy in this crystal may be very different, so nothing here counts as a value. A learned potential (PET-OMat) finds the crystal itself ready to distort, as DFT does, so DFT started from the undistorted crystal. Other minima weren't looked for, and one may be lower."]}, "run_times": {"this_property": ["The learned potential PET-OMat, relaxations of a supercell with a vacancy (79 atoms, 4 defect positions): 1.9 min on 16 vCPUs (AMD EPYC).", "r²SCAN relaxation in a fixed cell, 5 runs (6 k-points): from 84 s (80 atoms, 9 steps) to 2.8 min (79 atoms, 18 steps) on 16 vCPUs (Intel Xeon), summing to 9.6 min.", "r²SCAN single point, 10 runs: from 36 s (79 atoms, 6 k-points, spin-polarised) to 1.9 min (79 atoms, 3×3×3 k-mesh) on 16 vCPUs (Intel Xeon), summing to 10 min.", "r²SCAN single point, 2 runs (20 atoms): 9 s (24 k-points) and 23 s (108 k-points) on 4 vCPUs.", "Together these used 5.7 vCPU-hours.", "Its runs, timed or not, include those on the perfect crystal, but not any shared ones behind its element's energy."]}}